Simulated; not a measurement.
{"series": "Ru(PhEt)(chd)* → Ru(PhEt)* + chd* (PhEt is ethylbenzene, C8H10) (chd is 1,3-cyclohexadiene, C6H8), on the clean faces of conductors", "what_changes": "the face", "about": "These values are gathered from the members' own records, and the series may have further members that aren't given here. A pair of members is compared in the methods that have both. The methods disagree on it if two put it in opposite orders, each by more than any stated margin, and it's otherwise too close to tell if one is within that margin. Signs are counted likewise. A percentage is null where the mean size is within the margin. Agreement between methods doesn't show that they're right.", "quantities": [{"quantity": "the reaction's energy, in eV", "methods_and_checks": ["Plane-wave PAW DFT. rev-vdW-DF2 made the structures and vibrations, from starts that learned potentials proposed, and r²SCAN+rVV10, optB88-vdW and RPBE are single points on those structures. optB88-vdW is close kin to rev-vdW-DF2, so their agreement shows little, and RPBE has no dispersion, so it binds large fragments too weakly. A star marks what is adsorbed. Each fragment is alone in its cell on a clean face, where a film that grows is crowded and rough. Energies are electronic, with no zero-point energy unless they say so. Against 9 binding energies of H, O and small molecules on Ru, Rh and Ir, derived from measurements, the mean absolute error was 0.33 eV (29% of the mean size) in rev-vdW-DF2, 0.49 (43%) in r²SCAN+rVV10, 0.33 (29%) in optB88-vdW and 0.29 (25%) in RPBE. In rev-vdW-DF2, all of them were too strong. RPBE's error is mostly that of NH₃ and two alkanes, which it binds too weakly or not at all. In rev-vdW-DF2, 7 differences between them of over 0.2 eV (0.61 on average) were 25% off, and 100% had the right sign. So rev-vdW-DF2 missed our pass mark (0.2 eV and 25%, with differences under 50% off and 85% right in sign). Trends between faces are barely tested. No measured case had a halogen, a precursor or a large ligand, or was on Mo or a compound. In all 26 whole reactions that were checked against tabulated enthalpies (of metal halides, carbonyls and RuO₄), all four methods put the way from the gaseous precursor to the film too far uphill, by a mean 1.6 to 1.9 eV a molecule (47% to 57% of the mean size). Their spread doesn't show this error, and how it's shared among the steps is unknown."], "members": [{"member": "Ru(0001)", "note": "Ru(PhEt)(chd)* is taken as it lands from the gas, with no full bond from its Ru to the slab. A form with one may be much lower, and may be the one in which it lands on another face.", "rev-vdW-DF2": -2.22, "r²SCAN+rVV10": -2.41, "optB88-vdW": -2.26, "RPBE": -1.86}, {"member": "Ru(10-11)", "note": "Ru(PhEt)(chd)* is taken as it lands from the gas, with no full bond from its Ru to the slab. A form with one may be much lower, and may be the one in which it lands on another face. ", "rev-vdW-DF2": -2.94, "r²SCAN+rVV10": -3.22, "optB88-vdW": -2.86, "RPBE": -2.2}, {"member": "Ru(10-15)", "note": "Ru(PhEt)(chd)* is 0.23 eV higher in rev-vdW-DF2 in the lowest pose found with no bond past the usual limit. Ru(PhEt)(chd)* has a ring that lies on the slab, and holds its Ru by only one carbon, so it's well on the way to splitting. Ru(PhEt)* has a ring that lies on the slab, and holds its Ru by only one carbon, so it's well on the way to splitting.", "rev-vdW-DF2": -0.82, "r²SCAN+rVV10": -0.93, "optB88-vdW": -0.84, "RPBE": -0.87}], "agreement": {"margin": 0.05, "all methods but RPBE": {"on_each_member's_sign": {"agree": 3, "disagree": 0}, "on_each_pair's_order": {"agree": 3, "disagree": 0}}, "all methods": {"on_each_member's_sign": {"agree": 3, "disagree": 0}, "on_each_pair's_order": {"agree": 3, "disagree": 0}}, "r²SCAN+rVV10 against rev-vdW-DF2": {"on_each_member's_sign": {"agree": 3, "disagree": 0}, "on_each_pair's_order": {"agree": 3, "disagree": 0}, "mean_difference": -0.193, "mean_absolute_difference_as_percent_of_the_mean_size": 9.7, "mean_absolute_difference_in_changes_between_members_as_percent_of_their_mean_size": 8.0}, "optB88-vdW against rev-vdW-DF2": {"on_each_member's_sign": {"agree": 3, "disagree": 0}, "on_each_pair's_order": {"agree": 3, "disagree": 0}, "mean_difference": 0.00667, "mean_absolute_difference_as_percent_of_the_mean_size": 2.3, "mean_absolute_difference_in_changes_between_members_as_percent_of_their_mean_size": 5.7}, "RPBE against rev-vdW-DF2": {"on_each_member's_sign": {"agree": 3, "disagree": 0}, "on_each_pair's_order": {"agree": 3, "disagree": 0}, "mean_difference": 0.35, "mean_absolute_difference_as_percent_of_the_mean_size": 19.2, "mean_absolute_difference_in_changes_between_members_as_percent_of_their_mean_size": 37.3}}}, {"quantity": "the barrier, as the rise from the reactants to the highest of them, the top and the products, in eV", "methods_and_checks": ["Plane-wave PAW DFT. rev-vdW-DF2 made the structures and vibrations, from starts that learned potentials proposed, and r²SCAN+rVV10, optB88-vdW and RPBE are single points on those structures. optB88-vdW is close kin to rev-vdW-DF2, so their agreement shows little, and RPBE has no dispersion, so it binds large fragments too weakly. A star marks what is adsorbed. Each fragment is alone in its cell on a clean face, where a film that grows is crowded and rough. Energies are electronic, with no zero-point energy unless they say so. Against 15 barriers of small molecules on Ru, Rh, Ir and NiAl, derived from measurements (three are those of functionals that match molecular beams, one of them RPBE), the mean absolute error was 0.41 eV (46% of the mean size) in rev-vdW-DF2, 0.50 (55%) in r²SCAN+rVV10, 0.35 (39%) in optB88-vdW and 0.16 (18%) in RPBE. On average rev-vdW-DF2 put the 7 from the gas 0.56 eV (77%) too low, the 5 splittings on the surface 0.29 eV (31%) too low and the 3 recombinations 0.28 eV (22%) too high. In rev-vdW-DF2, 29 differences between them of over 0.2 eV (0.87 on average) were 58% off, and 86% had the right sign. So rev-vdW-DF2 missed our pass mark (0.2 eV and 25%, with differences under 50% off and 85% right in sign). RPBE met it. Trends between faces are barely tested. No measured case had a halogen, a precursor or a large ligand, or was on Mo or a silicide. In all 26 whole reactions that were checked against tabulated enthalpies (of metal halides, carbonyls and RuO₄), all four methods put the way from the gaseous precursor to the film too far uphill, by a mean 1.6 to 1.9 eV a molecule (47% to 57% of the mean size). Their spread doesn't show this error, and how it's shared among the steps is unknown."], "members": [{"member": "Ru(0001)", "note": "On the lowest proposed path DFT couldn't converge this step's saddle, so the barrier is only an estimate, which may be too high or too low. Ru(PhEt)(chd)* is taken as it lands from the gas, with no full bond from its Ru to the slab. A form with one may be much lower, and may be the one in which it lands on another face. ", "r²SCAN+rVV10": 1.8, "optB88-vdW": 1.65, "RPBE": 1.7}, {"member": "Ru(10-11)", "note": "On the lowest proposed path DFT couldn't converge this step's saddle, so the barrier is only an estimate, which may be too high or too low. Ru(PhEt)(chd)* is taken as it lands from the gas, with no full bond from its Ru to the slab. A form with one may be much lower, and may be the one in which it lands on another face. ", "r²SCAN+rVV10": 2.22, "RPBE": 3.21}, {"member": "Ru(10-15)", "note": "Ru(PhEt)(chd)* is 0.23 eV higher in rev-vdW-DF2 in the lowest pose found with no bond past the usual limit. Ru(PhEt)(chd)* has a ring that lies on the slab, and holds its Ru by only one carbon, so it's well on the way to splitting. Ru(PhEt)* has a ring that lies on the slab, and holds its Ru by only one carbon, so it's well on the way to splitting.", "rev-vdW-DF2": 0.53, "r²SCAN+rVV10": 0.51, "optB88-vdW": 0.54, "RPBE": 0.65}]}]}